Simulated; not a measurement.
{"material": "amorphous Ta₆₈Sr₃₂ oxide", "family": "amorphous high-κ oxides", "design": {"base": "Ta", "second": "Sr", "second_percent": 32, "third": null, "third_percent": 0, "fourth": null, "fourth_percent": 0, "nitrogen": 0}, "nominal_atomic_percent": {"O": 66.89, "Sr": 10.6, "Ta": 22.52}, "method": "The learned potential PET-MAD-S 1.6 cooled 6 melts of about 98 atoms (starting temperature 4100 to 4500 K) at 91 to 99 K/ps, with its pressure corrected to DFT's, to 45% of their starting temperature, and then to 300 K in a few ps. r²SCAN+rVV10 then relaxed each glass's atoms and volume at 0 K. Springs kept the hot anions from pairing. So fast a quench leaves more disorder than a real glass has, and the composition may really crystallise or unmix. VASP then calculated the cells in r²SCAN+rVV10 at one k-point, without spin. A cell counts as relaxed if no force is over 0.15 eV/Å. A learned potential proposes how the ions follow a strain or a field, and directions in which it slides are pinned. That can leave one cell's modulus a fifth too high. The moduli are Voigt's averages, an upper bound. Neighbours are counted within 1.32 times the cation's usual distance to its three nearest anions, and their means are over the cations. The mean bond length averages each kind of bond's median. The formation energy is from the elements' crystals and molecules, whose runs had their own cutoff and k-meshes, with no correction. The electrons' responses are plain r²SCAN's. The spectrum is of independent electrons on a finer mesh, with the empty bands raised by HSE06's shift. Tauc's line is fitted where α is 30,000 to 200,000 per cm, and no gap is given where it ends well below the cells' lowest transitions. The index is at 633 nm, from ε∞ in a finite field, with that spectrum's dispersion.", "check_against_measurements": {"summary": "Against measurements on dense films and bulk glasses of oxides and oxynitrides, this method's mean error, and its root-mean-square error in a change, were: density 1% low and 5% (45 cases); Young's modulus 18% low and 21% (29 cases); index 1% high and 3% (34 cases); dielectric constant κ 3% low and 37% (76 cases); Tauc gap 13% low and 23% (31 cases, and 1 with no value). Over amorphous materials of all sorts, they were 1% high and 2% for 50 bond lengths, and 1% high and 13% for 53 coordination numbers. No formation energy or thermal conductivity was compared.", "properties": {"density": {"bar": "met", "least_change_taken_as_resolved": "12%"}, "Young's modulus": {"bar": "missed, with an error in a change of 21% (23% among films), against a bar of 11% and 64% for predicting no change", "least_change_taken_as_resolved": "26%"}, "refractive index": {"bar": "missed, with an error in a change of 4.1% among films, against a bar of 3.5% and 19% for predicting no change", "least_change_taken_as_resolved": "7%"}, "dielectric constant κ": {"bar": "missed, with an error in a change of 37% (45% among films), against a bar of 15% and 90% for predicting no change", "least_change_taken_as_resolved": "57%"}, "Tauc gap": {"bar": "missed, with an error in a change of 23%, against a bar of 9% and 39% for predicting no change", "least_change_taken_as_resolved": "26%"}, "mean bond length": {"bar": "missed, with an error in a change of 2.7% among films, against a bar of 2% and 22% for predicting no change", "least_change_taken_as_resolved": "4%"}, "mean coordination number": {"bar": "missed, with an error in a change of 13% (15% among films), against a bar of 10% and 69% for predicting no change", "least_change_taken_as_resolved": "17%"}}}, "density_g_per_cm3": {"mean": 6.942, "standard_error": 0.101, "cells": 6}, "youngs_modulus_gpa": {"mean": 75.452, "standard_error": 5.183, "cells": 6}, "refractive_index": {"mean": 1.987, "standard_error": 0.02, "cells": 4}, "static_dielectric_constant": {"mean": 17.0, "standard_error": 0.406, "cells": 4}, "tauc_gap_ev": {"mean": 4.865, "standard_error": 0.039, "cells": 4}, "mean_coordination": {"mean": 6.258, "standard_error": 0.08, "cells": 6}, "mean_bond_length_angstrom": {"mean": 2.209, "standard_error": 0.007, "cells": 6}, "formation_energy_ev_per_atom": {"mean": -3.186, "standard_error": 0.011, "cells": 6}, "reuss_lower_bound_on_youngs_modulus_gpa": 64.026, "neighbours": {"O": {"Sr": {"number": 1.179, "median_distance_angstrom": 2.591}, "Ta": {"number": 1.918, "median_distance_angstrom": 1.975}}, "Sr": {"O": {"number": 7.452, "median_distance_angstrom": 2.591}}, "Ta": {"O": {"number": 5.697, "median_distance_angstrom": 1.975}}}, "spectrum": {"note": "Near and below the gap it includes the defect states that so fast a quench leaves.", "photon_energy_ev": [3.9, 4.4, 4.9, 5.4, 5.9, 6.4, 6.9, 7.4, 7.9], "epsilon_2": [0.0, 0.0, 0.027, 0.561, 1.833, 3.55, 4.49, 4.971, 4.645]}, "notes_on_the_results": {"remarks": ["HSE06's highest filled and lowest empty levels at Γ, which may be a defect's, lie 4.85, 4.89, 4.61, 4.89 eV apart in the cells. It puts the six levels on each side of the gap 1.06 eV further apart, on average, than r²SCAN does.", "Tauc's line is fitted to the cells' mean r²SCAN spectrum of independent electrons, raised by that much, where α is 30,000 to 200,000 cm⁻¹. α first reaches 10,000 cm⁻¹ at 5.10 eV and 100,000 cm⁻¹ at 5.60 eV.", "The cells' own indices are 2.013, 1.936, 2.025, 1.974, and those cells' mean density is 6.986 g/cm³."]}, "run_times": ["melt and quench on the learned potential PET-MAD-S 1.6 (with VASP's single points, to correct its pressure), 4 runs (97 atoms): 5,603 to 6,103 s each on 4 vCPUs (AMD EPYC, Intel Xeon).", "r²SCAN+rVV10 relaxation in VASP, 6 runs (97 to 99 atoms): 353 to 2,079 s each on 16 vCPUs (AMD EPYC, Intel Xeon).", "r²SCAN response to a field in VASP, 4 runs (97 to 99 atoms): 1,076 to 1,367 s each on 16 vCPUs (AMD EPYC, Intel Xeon).", "r²SCAN+rVV10 force constants in VASP, 4 runs (97 to 99 atoms): 404 to 611 s each on 16 vCPUs (AMD EPYC, Intel Xeon).", "r²SCAN+rVV10 elastic constants in VASP, 6 runs (97 to 99 atoms): 719 to 1,554 s each on 16 vCPUs (AMD EPYC, Intel Xeon).", "HSE06 levels in VASP, 4 runs (97 to 99 atoms): 171 to 389 s each on 16 vCPUs (AMD EPYC, Intel Xeon).", "r²SCAN optical spectrum in VASP, 4 runs (97 to 99 atoms): 408 to 1,042 s each on 16 vCPUs (AMD EPYC, Intel Xeon).", "melt and quench on the learned potential PET-MAD-S 1.6, 2 runs (99 atoms): 3,950 to 7,600 s each on 4 vCPUs (AMD EPYC, Intel Xeon)."]}